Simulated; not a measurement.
{"film": "organosilicate glass (SiCOH) with one methyl group to three Si", "gas": "CH₃OH", "bond": "Si–CH₃", "reaction": "Si–CH₃ + CH₃OH → Si–OCH₃ + CH₄", "method": "Plane-wave PAW DFT in VASP 6.6.1, at Γ, in fixed periodic cells with one molecule and no spin. The learned potential PET-MAD, with D3(BJ), proposed paths from each bond's roomiest sides, chose the bonds that DFT repeats, and chose the optimiser's steps. r²SCAN+rVV10 converged every minimum and saddle on its own forces at 400 eV, and relaxed down both sides of each saddle. Vibrations, and the energies that an outcome or a doubt quotes, are also at those settings. The other energies are single points at those structures, at 600 eV and with harder PAW datasets for most non-metals, in r²SCAN+rVV10, r²SCAN, rev-vdW-DF2 and PBE0-D3(BJ), of which the last three may prefer other structures. The top and the products were also tried as a triplet and with opposed spins, in r²SCAN+rVV10.", "cells": "The film is modelled by 5 periodic cells, with no surface, which were chosen from 12 for a low energy and a wide gap. Each was built from chosen groups, with no dangling bond, by Wooten, Winer and Weaire's bond switching on our own rough springs, at a chosen 1.72 g/cm³, so its chemistry is assumed, and a deposited film has more defects. The learned potential PET-MAD-S 1.6 then relaxed each, with or without a brief anneal, and kept whichever of 60 or more local disturbances lowered it, and r²SCAN+rVV10 relaxed it to zero stress. This record uses 3 of them, with their atoms relaxed again in VASP.", "atoms_in_a_cell": {"Si": 30, "C": 10, "O": 55, "H": 30}, "check_against_measurements": "These reactions missed our check against the literature, which is thin, and covers only H₂O and H₂ at Si–O, Ge–O, Si–Si and Si–N. With zero-point energies, r²SCAN+rVV10's lowest energies of reaction were 0.5 to 1.6 eV under four measured enthalpies, in silica, a sodium silicate and amorphous silicon, with one sign right. That mean error of 1.1 eV, or 530% of their size, misses both our first mark of 35% and the looser 0.3 eV that replaced it. Looking afterwards, we found each measured value between our lowest and typical ones, so these quickly made cells' most strained bonds are probably weaker than those that such measurements see. Only two of three measured orders were right, as H₂ came out harder to free from silicon than from its nitride. Two barriers met their mark of 25% on average, which says little: H₂'s release from silicon was 36% too high, and SiO₂'s typical barrier for H₂O matched a value that a model only extrapolates from the growth of cracks.", "known_errors": "In 14 such reactions of small molecules, all four functionals put the top too low against CCSD(T), by 0.16 to 0.23 eV on average (12 to 18%). So their agreement doesn't bound the error, and a rate may be 10³ to 10⁴ times too high at 25 °C, though tunnelling would raise the true one. Their energies of reaction were 0.03 to 0.05 eV off (4 to 8%). At 26 bonds in films, none of them a sulphide or selenide, our second DFT code agreed in r²SCAN+rVV10 to about 0.01 eV (1 to 2%). So did a 2×2×2 mesh, but for In₂O₃ and silicon's Si–Si, where it was 0.05 to 0.08 eV higher (3 to 13%). The search can miss the molecule's lowest pose near a bond, which leaves a barrier too low. The rest is by the learned potential. In a cell twice as wide, tops moved by 0.05 eV on average (3%) and products by 0.08 eV (13%), mostly down. The choice of random bonds leaves a typical value unsure by about 0.2 eV (11% of a top, and 27% of an energy of reaction), and a lowest value depends on these cells' few most strained bonds. In eight cases of silicon's compounds with no metal, a search with twice the effort moved no lowest or median top or energy of reaction by over 0.07 eV (7% of their mean size).", "definitions": "The molecule H–Y splits across one of the film's bonds M–X, to give M–Y and X–H. Here M is Si, X is C, and Y is the molecule's O. Energies over the free gas include the strain of making room in a cell of fixed volume, which a surface would spare, and which can outweigh the bonds' own energies in a dense film or for a large molecule. The molecule reacts alone, inside the film. A second molecule, a surface, a charge or a radical can lower the barrier greatly. Other reactions, as where H goes to an atom that isn't bonded to M, weren't searched, and may be easier or end lower. These products too may lie lower once they have moved further apart. The top is the path's highest saddle, and the barrier counts from the lowest minimum found before it, which is usually the intact molecule near the bond or bound to M. Its way through the film to that minimum isn't included, and may be the slower step. The potential also proposed other forms of the molecule and of the products near the path's two ends, and the ways between those and the path weren't followed. The energy of reaction is that of the products' lowest form found, with the molecule that leaves taken to the gas. Where the film relaxed lower once the gas was taken away, energies count from that. Rates are for one bond, by harmonic transition-state theory, with no tunnelling or back reaction. Only the molecule, M, X and X's own H vibrate, none more softly than 60 cm⁻¹. A prefactor goes with the barrier as given, and so holds the zero-point term. The rate at 1 bar is the rate once there times the chance that a molecule is there, in equilibrium with an ideal gas, and free energies have each gas at 1 bar. The film needn't last at these temperatures.", "search": "The cells have 30 such bonds. The potential searched 24 at random, and 6 more whose tops or products were their cell's lowest in a quicker look at the rest. At the random ones it found a saddle at 24. Those counts aren't DFT's.", "summary_eV": {"the lowest top over the free gas": {"r²SCAN+rVV10": 1.23, "r²SCAN": 1.55, "rev-vdW-DF2": 1.28, "PBE0-D3(BJ)": 1.35}, "the barrier at the bond with the lowest top": {"r²SCAN+rVV10": 1.78, "r²SCAN": 1.79, "rev-vdW-DF2": 1.77, "PBE0-D3(BJ)": 1.84}, "the lowest energy of reaction": {"r²SCAN+rVV10": -1.41, "r²SCAN": -1.34, "rev-vdW-DF2": -1.3, "PBE0-D3(BJ)": -1.27}, "a typical top over the free gas": {"r²SCAN+rVV10": 1.54, "r²SCAN": 1.87, "rev-vdW-DF2": 1.59, "PBE0-D3(BJ)": 1.7, "note": "It's over 3 bonds."}, "a typical barrier": {"r²SCAN+rVV10": 1.92, "r²SCAN": 1.94, "rev-vdW-DF2": 1.88, "PBE0-D3(BJ)": 2.0, "note": "It's over 3 bonds."}, "a typical energy of reaction": {"r²SCAN+rVV10": -1.27, "r²SCAN": -1.2, "rev-vdW-DF2": -1.16, "PBE0-D3(BJ)": -1.15, "note": "It's over 3 bonds."}}, "methods_agree_on": {"the sign of the lowest energy of reaction": true, "the sign of a typical energy of reaction": true, "the order of the bonds' tops": true, "the order of their energies of reaction": true}, "bonds": [{"cell": 1, "atoms_M_and_X": [2, 40], "chosen_for": "a low top", "outcome": "The path has one saddle. The barrier counts from another minimum of the molecule's, which lies 0.06 eV under the path's start.", "over_the_free_gas_and_the_bare_film_eV": {"before the top": {"r²SCAN+rVV10": -0.55, "r²SCAN": -0.24, "rev-vdW-DF2": -0.49, "PBE0-D3(BJ)": -0.5}, "top": {"r²SCAN+rVV10": 1.23, "r²SCAN": 1.55, "rev-vdW-DF2": 1.28, "PBE0-D3(BJ)": 1.35}, "products": {"r²SCAN+rVV10": -1.37, "r²SCAN": -1.29, "rev-vdW-DF2": -1.24, "PBE0-D3(BJ)": -1.25}}, "barrier_eV": {"r²SCAN+rVV10": 1.78, "r²SCAN": 1.79, "rev-vdW-DF2": 1.77, "PBE0-D3(BJ)": 1.84}, "r²SCAN+rVV10": {"zero-point_energies_to_add_eV": {"before the top": 0.04, "top": -0.07, "products": -0.01}, "top's_imaginary_wavenumber_with_the_rest_of_the_film_held_per_cm": 1129, "bare_film": {"M's_neighbours_Å": "O 1.63, O 1.64, O 1.65, C 1.84", "X's_neighbours_Å": "H 1.09, H 1.09, H 1.10, Si 1.84", "angles_at_X_from_M_degrees": [110, 111, 112], "distances_Å": {"M–X": 1.84}, "Bader_charges": {"M": 3.15, "X": -0.75}, "gap_at_Γ_eV": {"r²SCAN+rVV10": 6.2, "PBE0-D3(BJ)": 8.0}}, "before the top": {"distances_Å": {"M–X": 1.83, "M–Y": 3.76, "Y–H": 0.97, "X–H": 2.95}, "Bader_charges": {"M": 3.15, "X": -0.82, "Y": -1.19, "H": 0.63}, "Y's_neighbours_Å": "H 0.97, C 1.42", "gap_at_Γ_eV": {"r²SCAN+rVV10": 5.03, "PBE0-D3(BJ)": 6.99}}, "top": {"distances_Å": {"M–X": 2.19, "M–Y": 1.76, "Y–H": 1.12, "X–H": 1.5}, "Bader_charges": {"M": 3.19, "X": -0.55, "Y": -1.32, "H": 0.57}, "gap_at_Γ_eV": {"r²SCAN+rVV10": 5.19, "PBE0-D3(BJ)": 6.87}}, "products": {"distances_Å": {"M–Y": 1.62}, "Bader_charges": {"M": 3.25, "Y": -1.39}, "Y's_neighbours_Å": "C 1.43, Si 1.62", "gap_at_Γ_eV": {"r²SCAN+rVV10": 5.79, "PBE0-D3(BJ)": 7.7}}, "atoms_about_M_at_the_top_Å": "Si(M) 0.00 0.00 0.00; O 0.03 -1.62 0.31; O -1.14 0.98 0.71; O 1.30 0.44 0.97; O(Y) 0.92 0.44 -1.44; H(H) 0.00 0.00 -1.93; C(X) -1.43 -0.32 -1.62; H -2.01 -1.04 -1.04; H -2.05 0.56 -1.80; C 2.34 0.34 -1.69; Si -1.24 2.60 0.54; H -1.28 -0.82 -2.59; H 2.69 -0.67 -1.47; H 2.84 1.07 -1.05; O 0.64 -2.57 -2.05; H -1.13 2.59 -1.93; H 2.50 0.57 -2.74; O 1.53 3.36 -1.38", "rates": {"25 °C": {"log10_prefactor_per_s": 13.7, "log10_rate_once_there_per_s": -16.3, "log10_rate_at_1_bar_per_s": -16.4, "its_range_over_the_methods": [-21.1, -16.4], "free_energy_of_reaction_eV": -1.27}, "400 °C": {"log10_prefactor_per_s": 12.6, "log10_rate_once_there_per_s": -0.7, "log10_rate_at_1_bar_per_s": -4.6, "its_range_over_the_methods": [-7.0, -4.6], "free_energy_of_reaction_eV": -1.14}, "900 °C": {"log10_prefactor_per_s": 12.3, "log10_rate_once_there_per_s": 4.6, "log10_rate_at_1_bar_per_s": -0.5, "its_range_over_the_methods": [-1.9, -0.5], "free_energy_of_reaction_eV": -0.97}}}}, {"cell": 1, "atoms_M_and_X": [24, 37], "chosen_for": "being typical", "outcome": "The path has one saddle. The barrier counts from another minimum of the molecule's, which lies 0.10 eV under the path's start.", "over_the_free_gas_and_the_bare_film_eV": {"before the top": {"r²SCAN+rVV10": -0.24, "r²SCAN": 0.12, "rev-vdW-DF2": -0.09, "PBE0-D3(BJ)": -0.1}, "top": {"r²SCAN+rVV10": 1.5, "r²SCAN": 1.83, "rev-vdW-DF2": 1.5, "PBE0-D3(BJ)": 1.64}, "products": {"r²SCAN+rVV10": -1.27, "r²SCAN": -1.2, "rev-vdW-DF2": -1.16, "PBE0-D3(BJ)": -1.15}}, "barrier_eV": {"r²SCAN+rVV10": 1.74, "r²SCAN": 1.71, "rev-vdW-DF2": 1.59, "PBE0-D3(BJ)": 1.74}, "r²SCAN+rVV10": {"zero-point_energies_to_add_eV": {"before the top": 0.09, "top": -0.06, "products": -0.01}, "top's_imaginary_wavenumber_with_the_rest_of_the_film_held_per_cm": 1126, "bare_film": {"M's_neighbours_Å": "O 1.61, O 1.62, O 1.64, C 1.83", "X's_neighbours_Å": "H 1.09, H 1.09, H 1.09, Si 1.83", "angles_at_X_from_M_degrees": [110, 111, 112], "distances_Å": {"M–X": 1.83}, "Bader_charges": {"M": 3.16, "X": -0.74}, "gap_at_Γ_eV": {"r²SCAN+rVV10": 6.2, "PBE0-D3(BJ)": 8.0}}, "before the top": {"distances_Å": {"M–X": 1.83, "M–Y": 4.59, "Y–H": 0.97, "X–H": 4.91}, "Bader_charges": {"M": 3.16, "X": -0.7, "Y": -1.21, "H": 0.64}, "Y's_neighbours_Å": "H 0.97, C 1.42", "gap_at_Γ_eV": {"r²SCAN+rVV10": 5.22, "PBE0-D3(BJ)": 7.14}}, "top": {"distances_Å": {"M–X": 2.19, "M–Y": 1.75, "Y–H": 1.12, "X–H": 1.49}, "Bader_charges": {"M": 3.21, "X": -0.62, "Y": -1.33, "H": 0.56}, "gap_at_Γ_eV": {"r²SCAN+rVV10": 5.41, "PBE0-D3(BJ)": 7.07}}, "products": {"distances_Å": {"M–Y": 1.61}, "Bader_charges": {"M": 3.26, "Y": -1.39}, "Y's_neighbours_Å": "C 1.43, Si 1.61", "gap_at_Γ_eV": {"r²SCAN+rVV10": 5.92, "PBE0-D3(BJ)": 7.84}}, "atoms_about_M_at_the_top_Å": "Si(M) 0.00 0.00 0.00; O -0.39 0.54 1.48; O -1.31 -0.45 -0.90; O 0.55 -1.53 0.42; O(Y) 1.63 0.49 -0.41; H(H) 1.12 1.45 -0.66; C(X) -0.25 1.93 -1.00; H -1.15 2.22 -0.45; H -0.52 1.70 -2.03; C 2.91 0.05 0.13; H 2.78 -0.26 1.16; H 0.36 2.85 -1.03; H 3.25 -0.78 -0.48; H 3.60 0.89 0.06; H 0.54 3.71 0.96; H 3.56 0.00 -2.59", "rates": {"25 °C": {"log10_prefactor_per_s": 15.0, "log10_rate_once_there_per_s": -14.4, "log10_rate_at_1_bar_per_s": -20.9, "its_range_over_the_methods": [-26.4, -20.9], "free_energy_of_reaction_eV": -1.18}, "400 °C": {"log10_prefactor_per_s": 13.7, "log10_rate_once_there_per_s": 0.7, "log10_rate_at_1_bar_per_s": -7.1, "its_range_over_the_methods": [-9.5, -7.1], "free_energy_of_reaction_eV": -1.06}, "900 °C": {"log10_prefactor_per_s": 13.3, "log10_rate_once_there_per_s": 5.8, "log10_rate_at_1_bar_per_s": -2.1, "its_range_over_the_methods": [-3.5, -2.1], "free_energy_of_reaction_eV": -0.89}}}}, {"cell": 1, "atoms_M_and_X": [30, 33], "chosen_for": "low products", "outcome": "The path has one saddle. The barrier counts from another minimum of the molecule's, which lies 0.20 eV under the path's start.", "over_the_free_gas_and_the_bare_film_eV": {"before the top": {"r²SCAN+rVV10": -0.44, "r²SCAN": -0.16, "rev-vdW-DF2": -0.37, "PBE0-D3(BJ)": -0.41}, "top": {"r²SCAN+rVV10": 1.81, "r²SCAN": 2.13, "rev-vdW-DF2": 1.85, "PBE0-D3(BJ)": 1.93}, "products": {"r²SCAN+rVV10": -1.41, "r²SCAN": -1.34, "rev-vdW-DF2": -1.3, "PBE0-D3(BJ)": -1.27}}, "barrier_eV": {"r²SCAN+rVV10": 2.25, "r²SCAN": 2.29, "rev-vdW-DF2": 2.22, "PBE0-D3(BJ)": 2.35}, "r²SCAN+rVV10": {"zero-point_energies_to_add_eV": {"before the top": 0.05, "top": -0.02, "products": -0.02}, "top's_imaginary_wavenumber_with_the_rest_of_the_film_held_per_cm": 1102, "bare_film": {"M's_neighbours_Å": "O 1.63, O 1.63, O 1.63, C 1.83", "X's_neighbours_Å": "H 1.09, H 1.09, H 1.10, Si 1.83", "angles_at_X_from_M_degrees": [110, 111, 112], "distances_Å": {"M–X": 1.83}, "Bader_charges": {"M": 3.15, "X": -0.73}, "gap_at_Γ_eV": {"r²SCAN+rVV10": 6.2, "PBE0-D3(BJ)": 8.0}}, "before the top": {"distances_Å": {"M–X": 1.83, "M–Y": 4.85, "Y–H": 0.97, "X–H": 3.48}, "Bader_charges": {"M": 3.15, "X": -0.74, "Y": -1.18, "H": 0.62}, "Y's_neighbours_Å": "H 0.97, C 1.43", "gap_at_Γ_eV": {"r²SCAN+rVV10": 5.02, "PBE0-D3(BJ)": 6.99}}, "top": {"distances_Å": {"M–X": 2.08, "M–Y": 1.78, "Y–H": 1.19, "X–H": 1.37}, "Bader_charges": {"M": 3.21, "X": -0.62, "Y": -1.31, "H": 0.51}, "gap_at_Γ_eV": {"r²SCAN+rVV10": 5.17, "PBE0-D3(BJ)": 6.88}}, "products": {"distances_Å": {"M–Y": 1.61}, "Bader_charges": {"M": 3.26, "Y": -1.39}, "Y's_neighbours_Å": "C 1.43, Si 1.61", "gap_at_Γ_eV": {"r²SCAN+rVV10": 5.71, "PBE0-D3(BJ)": 7.6}}, "atoms_about_M_at_the_top_Å": "Si(M) 0.00 0.00 0.00; O 0.85 -0.76 -1.20; O 0.06 1.66 -0.04; O 1.04 -0.20 1.28; O(Y) -1.06 -1.26 0.69; H(H) -1.59 -0.89 -0.30; C(X) -1.72 0.16 -1.17; H -1.16 0.76 -1.88; H -2.51 0.77 -0.75; C -0.57 -2.54 1.14; H -2.16 -0.64 -1.76; H 0.31 -2.82 0.56; H -0.30 -2.44 2.20; H -1.37 -3.26 1.02; O -0.45 -1.20 -3.50; O -4.09 -0.58 0.95; O -2.76 -1.32 3.12; O -4.36 -0.99 -1.64", "rates": {"25 °C": {"log10_prefactor_per_s": 12.4, "log10_rate_once_there_per_s": -25.7, "log10_rate_at_1_bar_per_s": -27.1, "its_range_over_the_methods": [-32.4, -27.1], "free_energy_of_reaction_eV": -1.31}, "400 °C": {"log10_prefactor_per_s": 11.5, "log10_rate_once_there_per_s": -5.4, "log10_rate_at_1_bar_per_s": -10.1, "its_range_over_the_methods": [-12.5, -10.1], "free_energy_of_reaction_eV": -1.19}, "900 °C": {"log10_prefactor_per_s": 11.2, "log10_rate_once_there_per_s": 1.5, "log10_rate_at_1_bar_per_s": -4.2, "its_range_over_the_methods": [-5.5, -4.2], "free_energy_of_reaction_eV": -1.03}}}}, {"cell": 2, "atoms_M_and_X": [10, 37], "chosen_for": "a low top", "outcome": "The path has one saddle. The barrier counts from another minimum of the molecule's, which lies 0.13 eV under the path's start.", "over_the_free_gas_and_the_bare_film_eV": {"before the top": {"r²SCAN+rVV10": -0.51, "r²SCAN": -0.22, "rev-vdW-DF2": -0.47, "PBE0-D3(BJ)": -0.47}, "top": {"r²SCAN+rVV10": 1.36, "r²SCAN": 1.68, "rev-vdW-DF2": 1.35, "PBE0-D3(BJ)": 1.49}, "products": {"r²SCAN+rVV10": -1.31, "r²SCAN": -1.24, "rev-vdW-DF2": -1.2, "PBE0-D3(BJ)": -1.19}}, "barrier_eV": {"r²SCAN+rVV10": 1.87, "r²SCAN": 1.91, "rev-vdW-DF2": 1.82, "PBE0-D3(BJ)": 1.96}, "r²SCAN+rVV10": {"zero-point_energies_to_add_eV": {"before the top": 0.04, "top": -0.08, "products": -0.02}, "top's_imaginary_wavenumber_with_the_rest_of_the_film_held_per_cm": 1151, "bare_film": {"M's_neighbours_Å": "O 1.62, O 1.63, O 1.63, C 1.83", "X's_neighbours_Å": "H 1.09, H 1.09, H 1.10, Si 1.83", "angles_at_X_from_M_degrees": [108, 112, 113], "distances_Å": {"M–X": 1.83}, "Bader_charges": {"M": 3.15, "X": -0.74}, "gap_at_Γ_eV": {"r²SCAN+rVV10": 6.16, "PBE0-D3(BJ)": 7.95}}, "before the top": {"distances_Å": {"M–X": 1.83, "M–Y": 4.05, "Y–H": 0.97, "X–H": 3.86}, "Bader_charges": {"M": 3.15, "X": -0.75, "Y": -1.18, "H": 0.62}, "Y's_neighbours_Å": "H 0.97, C 1.42", "gap_at_Γ_eV": {"r²SCAN+rVV10": 5.07, "PBE0-D3(BJ)": 7.04}}, "top": {"distances_Å": {"M–X": 2.15, "M–Y": 1.77, "Y–H": 1.13, "X–H": 1.46}, "Bader_charges": {"M": 3.2, "X": -0.63, "Y": -1.33, "H": 0.55}, "gap_at_Γ_eV": {"r²SCAN+rVV10": 5.43, "PBE0-D3(BJ)": 7.09}}, "products": {"distances_Å": {"M–Y": 1.62}, "Bader_charges": {"M": 3.26, "Y": -1.39}, "Y's_neighbours_Å": "C 1.44, Si 1.62", "gap_at_Γ_eV": {"r²SCAN+rVV10": 5.81, "PBE0-D3(BJ)": 7.72}}, "atoms_about_M_at_the_top_Å": "Si(M) 0.00 0.00 0.00; O -1.20 0.65 -0.89; O 0.91 -1.07 -0.85; O -0.87 -1.12 0.90; O(Y) 0.25 0.95 1.48; H(H) 0.86 1.57 0.75; C(X) 1.53 1.41 -0.54; H 1.25 1.45 -1.59; H 2.47 0.86 -0.43; C -0.61 1.16 2.64; H 1.74 2.47 -0.28; H -1.65 1.21 2.31; H -0.78 3.11 0.35; H -0.45 0.33 3.32; H -0.31 2.10 3.10; H 2.59 2.22 2.30; H 0.41 4.31 -0.18; H 4.44 1.97 -0.68", "rates": {"25 °C": {"log10_prefactor_per_s": 13.7, "log10_rate_once_there_per_s": -17.9, "log10_rate_at_1_bar_per_s": -18.1, "its_range_over_the_methods": [-23.1, -17.7], "free_energy_of_reaction_eV": -1.22}, "400 °C": {"log10_prefactor_per_s": 12.5, "log10_rate_once_there_per_s": -1.4, "log10_rate_at_1_bar_per_s": -5.3, "its_range_over_the_methods": [-7.7, -5.2], "free_energy_of_reaction_eV": -1.11}, "900 °C": {"log10_prefactor_per_s": 12.2, "log10_rate_once_there_per_s": 4.2, "log10_rate_at_1_bar_per_s": -0.8, "its_range_over_the_methods": [-2.2, -0.8], "free_energy_of_reaction_eV": -0.95}}}}, {"cell": 2, "atoms_M_and_X": [21, 36], "chosen_for": "being typical", "outcome": "The path has one saddle. The barrier counts from another minimum of the molecule's, which lies 0.22 eV under the path's start.", "over_the_free_gas_and_the_bare_film_eV": {"before the top": {"r²SCAN+rVV10": -0.41, "r²SCAN": -0.11, "rev-vdW-DF2": -0.31, "PBE0-D3(BJ)": -0.36}, "top": {"r²SCAN+rVV10": 1.53, "r²SCAN": 1.85, "rev-vdW-DF2": 1.54, "PBE0-D3(BJ)": 1.67}, "products": {"r²SCAN+rVV10": -1.28, "r²SCAN": -1.21, "rev-vdW-DF2": -1.17, "PBE0-D3(BJ)": -1.17}}, "barrier_eV": {"r²SCAN+rVV10": 1.94, "r²SCAN": 1.96, "rev-vdW-DF2": 1.85, "PBE0-D3(BJ)": 2.02}, "r²SCAN+rVV10": {"zero-point_energies_to_add_eV": {"before the top": 0.07, "top": -0.06, "products": -0.01}, "top's_imaginary_wavenumber_with_the_rest_of_the_film_held_per_cm": 982, "bare_film": {"M's_neighbours_Å": "O 1.63, O 1.63, O 1.64, C 1.84", "X's_neighbours_Å": "H 1.09, H 1.10, H 1.10, Si 1.84", "angles_at_X_from_M_degrees": [109, 111, 112], "distances_Å": {"M–X": 1.84}, "Bader_charges": {"M": 3.16, "X": -0.74}, "gap_at_Γ_eV": {"r²SCAN+rVV10": 6.16, "PBE0-D3(BJ)": 7.95}}, "before the top": {"distances_Å": {"M–X": 1.84, "M–Y": 5.58, "Y–H": 0.97, "X–H": 5.43}, "Bader_charges": {"M": 3.16, "X": -0.76, "Y": -1.2, "H": 0.64}, "Y's_neighbours_Å": "H 0.97, C 1.43", "gap_at_Γ_eV": {"r²SCAN+rVV10": 5.03, "PBE0-D3(BJ)": 7.0}}, "top": {"distances_Å": {"M–X": 2.19, "M–Y": 1.8, "Y–H": 1.11, "X–H": 1.48}, "Bader_charges": {"M": 3.19, "X": -0.64, "Y": -1.31, "H": 0.55}, "gap_at_Γ_eV": {"r²SCAN+rVV10": 4.96, "PBE0-D3(BJ)": 6.62}}, "products": {"distances_Å": {"M–Y": 1.62}, "Bader_charges": {"M": 3.26, "Y": -1.4}, "Y's_neighbours_Å": "C 1.43, Si 1.62", "gap_at_Γ_eV": {"r²SCAN+rVV10": 5.84, "PBE0-D3(BJ)": 7.74}}, "atoms_about_M_at_the_top_Å": "Si(M) 0.00 0.00 0.00; O 0.87 1.11 -0.83; O 0.75 -1.35 0.55; O -0.04 0.79 1.49; O(Y) -1.80 -0.09 0.03; H(H) -1.54 -0.64 -0.90; C(X) -0.48 -0.99 -1.89; H 0.57 -1.04 -2.16; C -2.56 -0.73 1.08; H -0.98 -0.44 -2.70; H -0.83 -2.04 -1.90; H -2.35 -0.20 2.01; H -2.26 -1.78 1.16; H -2.80 1.83 1.29; H -3.62 -0.66 0.83; H -3.18 -1.88 -2.67", "rates": {"25 °C": {"log10_prefactor_per_s": 14.6, "log10_rate_once_there_per_s": -18.2, "log10_rate_at_1_bar_per_s": -21.0, "its_range_over_the_methods": [-26.4, -21.0], "free_energy_of_reaction_eV": -1.2}, "400 °C": {"log10_prefactor_per_s": 13.4, "log10_rate_once_there_per_s": -1.1, "log10_rate_at_1_bar_per_s": -6.9, "its_range_over_the_methods": [-9.3, -6.9], "free_energy_of_reaction_eV": -1.11}, "900 °C": {"log10_prefactor_per_s": 13.1, "log10_rate_once_there_per_s": 4.8, "log10_rate_at_1_bar_per_s": -1.9, "its_range_over_the_methods": [-3.3, -1.9], "free_energy_of_reaction_eV": -0.97}}}}, {"cell": 3, "atoms_M_and_X": [28, 37], "chosen_for": "being typical", "outcome": "The path has one saddle. The barrier counts from another minimum of the molecule's, which lies 0.17 eV under the path's start.", "over_the_free_gas_and_the_bare_film_eV": {"before the top": {"r²SCAN+rVV10": -0.49, "r²SCAN": -0.21, "rev-vdW-DF2": -0.46, "PBE0-D3(BJ)": -0.44}, "top": {"r²SCAN+rVV10": 1.58, "r²SCAN": 1.94, "rev-vdW-DF2": 1.73, "PBE0-D3(BJ)": 1.79}, "products": {"r²SCAN+rVV10": -1.25, "r²SCAN": -1.19, "rev-vdW-DF2": -1.14, "PBE0-D3(BJ)": -1.13}}, "barrier_eV": {"r²SCAN+rVV10": 2.08, "r²SCAN": 2.16, "rev-vdW-DF2": 2.19, "PBE0-D3(BJ)": 2.23}, "r²SCAN+rVV10": {"zero-point_energies_to_add_eV": {"before the top": 0.03, "top": -0.05, "products": -0.02}, "top's_imaginary_wavenumber_with_the_rest_of_the_film_held_per_cm": 991, "bare_film": {"M's_neighbours_Å": "O 1.61, O 1.63, O 1.65, C 1.83", "X's_neighbours_Å": "H 1.09, H 1.09, H 1.10, Si 1.83", "angles_at_X_from_M_degrees": [110, 111, 112], "distances_Å": {"M–X": 1.83}, "Bader_charges": {"M": 3.14, "X": -0.79}, "gap_at_Γ_eV": {"r²SCAN+rVV10": 6.27, "PBE0-D3(BJ)": 8.08}}, "before the top": {"distances_Å": {"M–X": 1.83, "M–Y": 6.03, "Y–H": 0.97, "X–H": 3.85}, "Bader_charges": {"M": 3.14, "X": -0.81, "Y": -1.18, "H": 0.62}, "Y's_neighbours_Å": "H 0.97, C 1.42", "gap_at_Γ_eV": {"r²SCAN+rVV10": 4.92, "PBE0-D3(BJ)": 6.91}}, "top": {"distances_Å": {"M–X": 2.13, "M–Y": 1.86, "Y–H": 1.29, "X–H": 1.31}, "Bader_charges": {"M": 3.2, "X": -0.62, "Y": -1.29, "H": 0.41}, "gap_at_Γ_eV": {"r²SCAN+rVV10": 5.38, "PBE0-D3(BJ)": 7.14}}, "products": {"distances_Å": {"M–Y": 1.61}, "Bader_charges": {"M": 3.25, "Y": -1.4}, "Y's_neighbours_Å": "C 1.43, Si 1.61", "gap_at_Γ_eV": {"r²SCAN+rVV10": 5.88, "PBE0-D3(BJ)": 7.82}}, "atoms_about_M_at_the_top_Å": "Si(M) 0.00 0.00 0.00; O -0.81 1.33 -0.45; O 1.64 -0.12 -0.20; O -0.05 0.32 1.64; H(H) -0.94 -1.29 -0.77; O(Y) -0.26 -0.71 -1.70; C(X) -1.21 -1.70 0.45; H -0.50 -2.22 1.08; H -2.00 -1.23 1.04; C 0.57 -1.75 -2.24; Si 2.79 -0.76 0.73; H -1.69 -2.49 -0.16; H 1.62 -1.53 -2.06; H 0.33 -2.72 -1.78; H 1.54 0.50 -3.21; H 0.38 -1.81 -3.31; O -2.21 -1.30 -3.63", "rates": {"25 °C": {"log10_prefactor_per_s": 12.4, "log10_rate_once_there_per_s": -22.7, "log10_rate_at_1_bar_per_s": -22.9, "its_range_over_the_methods": [-28.6, -22.9], "free_energy_of_reaction_eV": -1.18}, "400 °C": {"log10_prefactor_per_s": 11.3, "log10_rate_once_there_per_s": -4.2, "log10_rate_at_1_bar_per_s": -7.9, "its_range_over_the_methods": [-10.6, -7.9], "free_energy_of_reaction_eV": -1.09}, "900 °C": {"log10_prefactor_per_s": 11.0, "log10_rate_once_there_per_s": 2.1, "log10_rate_at_1_bar_per_s": -2.7, "its_range_over_the_methods": [-4.3, -2.7], "free_energy_of_reaction_eV": -0.96}}}}], "run_times": ["r²SCAN+rVV10 relaxation of the film alone, in VASP, 3 runs (125 atoms): 247 to 296 s each on 16 vCPUs (AMD EPYC, Intel Xeon).", "a search for the reaction's paths with the learned potential PET-MAD and D3(BJ), 3 runs (131 atoms): 3,371 to 6,171 s each on 8 vCPUs (AMD EPYC).", "r²SCAN+rVV10 search for the saddle and its two sides, in VASP, with the learned potential PET-MAD choosing the steps, 6 runs (131 atoms): 1,808 to 4,089 s each on 16 vCPUs (AMD EPYC, Intel Xeon).", "r²SCAN+rVV10 relaxation of the products, in VASP, with the learned potential PET-MAD choosing the steps, 12 runs (126 atoms): 184 to 876 s each on 16 vCPUs (AMD EPYC, Intel Xeon).", "single points in r²SCAN+rVV10, then rev-vdW-DF2, then r²SCAN, then PBE0-D3(BJ), in VASP, 23 runs (5 to 131 atoms): 166 to 1,974 s each on 16 vCPUs (AMD EPYC, Intel Xeon).", "r²SCAN+rVV10 vibrations of the reacting atoms, by finite differences, in VASP, 24 runs (125 to 131 atoms): 1,128 to 6,008 s each on 16 vCPUs (AMD EPYC, Intel Xeon).", "r²SCAN+rVV10 single points with no spin, opposed spins and as a triplet, in VASP, 12 runs (126 to 131 atoms): 479 to 1,181 s each on 16 vCPUs (AMD EPYC, Intel Xeon).", "r²SCAN+rVV10 relaxation of the film once the gas is taken out, in VASP, with the learned potential PET-MAD choosing the steps, 6 runs (125 atoms): 293 to 846 s each on 16 vCPUs (AMD EPYC, Intel Xeon).", "r²SCAN+rVV10 relaxation and vibrations of the free gas, in VASP, 2 runs (5 to 6 atoms): 632 to 964 s each on 16 vCPUs (AMD EPYC, Intel Xeon)."]}